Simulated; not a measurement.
{"formula": "Hf3Ti2Pt3", "space_group": "P6_3/mcm", "property": "relaxed structure and formation energy", "method": {"name": "r²SCAN", "program": "our DFT code", "known_error": "On alloys and other crystals with few anions or none in our tests, it missed measured formation enthalpies by 0.05 eV per atom and volumes by 1.5% on average. Its competing phases and elements may have used any of our builds. Put on one zero, their energies agreed within 0.13 meV per atom in nine of ten, but about one magnetic run in fifty ended in another state."}, "notes": ["A learned potential took the relaxation's first steps, and DFT finished it. No distortion of lower symmetry was looked for, except any that an order of spins or orbitals brings, so the crystal may be unstable against one.", "The values with spin–orbit coupling rest on a further run, with no atom moved and the spins started along c. All the others leave it out. In our tests on six compounds, our DFT code and VASP differed by 0.01 eV per atom on average in the coupling's effect on the formation energy.", "The hull is built from a list of measured and predicted phases of these elements, in the same method. Most of those were relaxed by a learned potential and then loosely by DFT, which in a few left the potential's cell as it was.", "In our tests the cohesive energies of 22 transition metals missed by 0.4 eV per atom on average, and a compound carries its elements' errors in proportion.", "The states at the Fermi level are averaged over about 0.1 eV.", "The formation energy is relative to hcp Hf, ω-Ti (lower in r²SCAN than its usual form) and fcc Pt.", "Our list of phases has no other structure of this formula, so none was compared."], "caution": "Some of these results are doubtful; see the notes after them.", "structure": {"cell": {"a": 8.05, "c": 5.129}, "sites": [["Hf", "6g", 0.2484, 0, 0.25], ["Ti", "4d", "1/3", "2/3", 0], ["Pt", "6g", 0.5973, 0, 0.25]], "relaxed_in": "r²SCAN", "before_relaxation": {"source": "a guess, made by putting other elements into another crystal's structure, and relaxing or resizing it with learned potentials", "space_group": "P6_3/mcm", "cell": {"a": 8.126, "c": 5.019}, "sites": [["Hf", "6g", 0.2499, 0, 0.25], ["Ti", "4d", "1/3", "2/3", 0], ["Pt", "6g", 0.6021, 0, 0.25]]}}, "values": {"formation_energy_eV_per_atom": -0.992, "energy_above_hull_meV_per_atom": 0, "cohesive_energy_eV_per_atom": 6.68, "band_gap_eV": 0.0, "states_at_fermi_level_per_eV_per_atom": 0.66, "unenhanced_sommerfeld_coefficient_mJ_per_K2_per_mol_of_atoms": 1.55, "density_g_per_cm3": 14.04, "volume_Å3_per_atom": 17.99, "magnetic_order": "antiferromagnetic", "kind_of_order_is_decided_in_this_method": true, "net_moment_μB_per_formula_unit": 0.0, "formation_energy_with_spin_orbit_eV_per_atom": -1.008, "band_gap_with_spin_orbit_eV": 0.0, "states_at_fermi_level_with_spin_orbit_per_eV_per_atom": 0.6, "dimensions_of_bonding": 3, "is_polar": false, "nearest_neighbours_Å": {"Ti–Ti": 2.56, "Ti–Pt": 2.77, "Hf–Pt": 2.81}, "neighbours": {"Hf": "5 Pt (1 at 2.81, 2 at 2.83 and 2 at 2.85 Å), 6 Hf (4 at 3.25 and 2 at 3.46 Å) and 4 Ti at 3.34 Å", "Ti": "2 Ti at 2.56 Å, 6 Pt at 2.77 Å and 6 Hf at 3.34 Å", "Pt": "4 Ti at 2.77 Å, 5 Hf (1 at 2.81, 2 at 2.83 and 2 at 2.85 Å) and 2 Pt at 3.01 Å"}, "lowest_mixture_of_other_formulas": [{"formula": "HfPt", "space_group": "Cmcm", "share_of_atoms": 0.417, "formation_energy_eV_per_atom": -1.221, "structure_is_from": "the Materials Project"}, {"formula": "Ti3Pt", "space_group": "Pm-3n", "share_of_atoms": 0.333, "formation_energy_eV_per_atom": -0.694, "structure_is_from": "the Materials Project"}, {"formula": "Hf2Pt", "space_group": "Fd-3m", "share_of_atoms": 0.25, "formation_energy_eV_per_atom": -0.846, "structure_is_by_analogy": true}], "energy_above_that_mixture_meV_per_atom": -40}, "notes_on_the_results": {"notes": ["The relaxed crystal is itself among the listed phases, one built by analogy with a form of Hf₃Ti₂Ga₃.", "Only some starts reach its moments, and DFT often gives such a metal moments that the real one lacks, so this one's may not be real.", "In its magnetic order, a distortion shifts atoms by up to 0.01 Å, which is averaged out in the structure that is given."]}, "run_times": {"relaxation_and_ground_state": ["The learned potential PET-MAD, first guess at the structure, which DFT may not use (16 atoms): 13 s on 4 vCPUs (Intel Xeon).", "Our DFT code, r²SCAN single point, 14 runs (16 atoms): from 23 s (175 k-points, light settings) to 1.9 min (175 k-points, spin-polarised, light settings) on 4 vCPUs, summing to 11 min.", "Our DFT code, r²SCAN single point, 17 runs (spin-polarised): from 18 s (16 atoms, 175 k-points, light settings) to 2.9 min (32 atoms, 126 k-points, light settings) on 16 vCPUs, summing to 16 min.", "Our DFT code, r²SCAN relaxation, 2 runs: 19 s (16 atoms, 200 k-points, 6 steps) and 92 s (32 atoms, 100 k-points, spin-polarised, 5 steps) on 16 vCPUs.", "Our DFT code, r²SCAN single point with band energies (32 atoms, 180 k-points, bands at 58 k-points, spin-polarised): 6.2 min on 16 vCPUs (Intel Xeon).", "Our DFT code, r²SCAN single point with density of states (32 atoms, 48 k-points, 384-point k-mesh for the density of states, spin-polarised): 2.2 min on 16 vCPUs (Intel Xeon).", "Our DFT code, r²SCAN+SOC single point with density of states (32 atoms, 48 k-points, 384-point k-mesh for the density of states): 7.8 min on 16 vCPUs (Intel Xeon).", "Together these used 9.9 vCPU-hours."]}}